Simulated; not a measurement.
{"formula": "Zr3C2", "space_group": "P-3m1", "property": "orbital make-up of the electronic states", "method": {"name": "r²SCAN, with Löwdin's projections of the states", "program": "our DFT code", "known_error": "In our tests on 61 crystals, our DFT code and VASP agreed within 0.05 eV on a centre and 1 point on a share nine times in ten, but another choice of orbitals often changes a share by 10 to 60% of itself, and typically moves a centre by 0.1 eV, or by 0.3 for an early metal's d and 0.7 for a metal's p."}, "notes": ["Our DFT code projects the states on free atoms' orbitals, made orthogonal by Löwdin's method, and our own script averages over energy, so counts and shares are approximate.", "A shell's centre is the mean energy of the middle 80% of its filled states, over all its element's atoms, and its marks are the means around their 10% and 90% points. Its count includes its share of the bonds, so a formally empty shell has one too.", "Energies are from the Fermi level, and states are counted down to −17 eV. A shell may have gaps between its marks, so its centre is a mean and needn't be a level. Weight in a distant band can pull a mark far out, and the centre too.", "Densities of states are of both spins, and are converged to about 5%, except beside narrow peaks and in dips. Those at the Fermi level are averaged over about 0.1 eV, so beside a steep edge they take in its tail.", "The rest of the states lies in shells that aren't named, such as most elements' outer s, or in no orbital, as between the atoms. Most metals' empty p shells aren't projected on, so their neighbours' counts and shares take in part of that weight."], "caution": "The crystal's structure or ground state is in some doubt; see the notes after the results.", "structure": {"cell": {"a": 3.347, "c": 8.12}, "sites": [["Zr", "1a", 0, 0, 0], ["Zr", "2d", "1/3", "2/3", 0.3177], ["C", "2d", "1/3", "2/3", 0.8263]], "relaxed_in": "r²SCAN", "starting_structure": "a calculated one from the Alexandria database"}, "values": {"filled_shells": {"Zr 4d": {"electrons_per_atom": 2.8, "centre_eV": null, "lower_mark_eV": null, "upper_mark_eV": -0.7}, "C 2p": {"electrons_per_atom": 3.3, "centre_eV": -3.25, "lower_mark_eV": -4.7, "upper_mark_eV": -2.1}}, "states_at_the_fermi_level_per_eV_per_atom": 0.38, "mean_states_per_eV_per_atom_in_ranges_from_the_fermi_level": {"−1.5 to 0 eV": 0.44, "−0.3 to 0 eV": 0.19, "0 to 0.3 eV": 0.77, "0 to 1.5 eV": 0.5}, "shares_at_the_fermi_level_percent": {"Zr 4d": 87, "C 2p": 7, "the rest": 6}, "states_at_the_fermi_level_per_eV_per_atom_of_its_element": {"Zr 4d": 0.55, "C 2p": 0.061}}, "ground_state": {"method": "r²SCAN", "program": "our DFT code", "energy_above_hull_meV_per_atom": 39, "magnetic_order": "antiferromagnetic"}, "notes_on_the_results": {"notes": ["Part of Zr 4d lies far down, among the s bands, which pull its lower mark down to −7.7 eV, and can pull its centre too, which comes out at −2.73 eV, so neither is given as a value.", "Within 1.5 eV of the Fermi level the density of states, per eV and atom and averaged over about 0.1 eV, is highest (0.97) at −1.15 eV. It stays above half of that from −1.58 to −0.98 eV, which reaches beyond those 1.5 eV. Within 1.5 eV of the Fermi level it is lowest (0.13) at −0.25 eV.", "The remaining notes are on the crystal's structure and ground state.", "The crystal lies 39 meV per atom above another structure of this formula, one from OQMD in space group Fddd.", "Only some starts reach its moments, and DFT often gives such a metal moments that the real one lacks, so this one's may not be real."]}, "run_times": {"this_property": ["Our DFT code, r²SCAN single point with density of states (5 atoms, 720 k-points, 4,232-point k-mesh for the density of states, spin-polarised): 30 s on 16 vCPUs (AMD EPYC)."]}}